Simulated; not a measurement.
{"formula": "Mn2PdTe6", "space_group": "P-31m", "property": "Bader charges", "method": {"name": "r²SCAN+rVV10, with Bader's analysis of the density", "program": "our DFT code", "known_error": "In our tests on over 100 crystals, our DFT code's and VASP's mean charges of an element differed by 0.01 e in the median, and by about 0.3 e at most, in perchlorates, where our DFT code's match a calculation with all the electrons."}, "notes": ["A Bader charge is not an oxidation state: in a salt it's usually smaller, and in an alloy it also counts how the atoms share the space.", "Our own script averages the atoms' charges, and gives any maximum of the density on a bond between two like atoms of a non-metal or metalloid to those atoms.", "Electrons between the atoms, as in an electride, count as an atom's unless the density has a maximum there.", "The values leave out spin–orbit coupling.", "The remaining notes are on the crystal's structure and ground state.", "r²SCAN+rVV10 can give a metal moments that are too large, or that the real one lacks, and can choose the wrong order."], "values": {"mean_charges_e": {"Mn": 0.84, "Pd": -0.12, "Te": -0.26}, "mean_basin_volumes_Å3": {"Mn": 12.5, "Pd": 18.0, "Te": 31.4}}, "structure": {"cell": {"a": 6.879, "c": 5.649}, "sites": [["Mn", "2c", "1/3", "2/3", 0], ["Pd", "1a", 0, 0, 0], ["Te", "6k", 0.3333, 0, 0.2577]], "relaxed_in": "r²SCAN+rVV10", "starting_structure": "a calculated one from the Alexandria database"}, "ground_state": {"method": "r²SCAN+rVV10", "program": "our DFT code", "energy_above_hull_meV_per_atom": 25, "magnetic_order": "ferromagnetic"}, "run_times": {"this_property": ["Our DFT code, r²SCAN+rVV10 single point with Bader charges (9 atoms, 576 k-points, spin-polarised): 42 s on 16 vCPUs (AMD EPYC)."]}}